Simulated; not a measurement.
{"material": "Zr₃Ga₂ on 3C-SiC(001)", "family": "contacts to silicon carbide", "design": {"semiconductor": "3C-SiC", "face": "(001)", "contact": "Zr3Ga2"}, "name": "Zr₃Ga₂ on 3C-SiC(001)", "semiconductor": "3C-SiC", "semiconductor_face": "(001)", "contact": "Zr3Ga2", "contact_structure": "relaxed from COD 1522710", "contact_space_group": "P4/mbm", "spin": "none, so any magnetic order is left out", "terminating_element": null, "segregated_element": null, "method": "Periodic cells of alternating semiconductor and contact, each with two interfaces and its own orientation of the contact, which takes the strain. The learned potential PET-MAD chose each cell's endings and arrangement. Our DFT code then relaxed all but the semiconductor's middle in r²SCAN (PAW, 480 eV). A barrier joins r²SCAN's Fermi level to the bulk's HSE06 band edges through the electrostatic potential in that middle, with spin–orbit coupling in the valence edge. It and the interface energy are means of the cell's two interfaces. The interface energy is against the bulk semiconductor and the strained contact, whose strain energy is the learned potential's, at the chemical potentials given, which are in the middle of any range that is left free, and against the pure element for any added atoms. That with no reservoir has each cell at the potentials that favour it least, of those that the two crystals allow. A relaxation has settled once its forces are under 0.12 eV/Å and the next step promises under 0.03 eV, or once they are under 0.35 eV/Å and two steps have gained under 0.03 eV.", "check_against_measurements": {"summary": "This method failed its comparison with measurements on such contacts. Against 8 published barriers of cleanly laid or reacted contacts on bare 6H-SiC, it was 0.39 eV off (root mean square), and 0.18 eV too high on average. Seven more, on oxygen-covered 3C-SiC, were 0.71 eV too low. Over all 15, the difference between two contacts was 0.51 eV off, which is worse than the 0.41 eV of predicting none, and had the right sign in only 12 of 23 pairs that differ by 0.2 eV or more. Most compounds, and interface energies, are unchecked. The calculated gaps are 0.11 to 0.14 eV under the measured ones in Hara's thesis (Kyoto University). So these values are this method's, and aren't known to be a real contact's.", "properties": {}}, "notes": ["with one cell, the barrier is that of the arrangement found, and another search could give a different one", "every interface is clean and at 0 K; the search lets the outer 3 to 4 Å of each crystal mix, which for a reactive metal can take up most or all of the contact, as that may be only 11 Å thick", "the search is short and can miss the lowest arrangement, and the barriers have no image lowering or band bending", "the k-mesh is shifted to leave out the zone's centre, so states at a band's very edge aren't sampled; a negative barrier means that the Fermi level lies in the band, and its size is rough", "VASP supplied the band edges' small steps from the k-mesh to the true extrema, and the spin–orbit shift"], "electron_barrier_eV": 0.61, "hole_barrier_eV": 1.61, "hse06_band_gap_eV": 2.22, "interface_energy_J_per_m2": 1.22, "interface_energy_with_no_reservoir_J_per_m2": 1.81, "values_are": "means over the cells", "cells_without_a_result": 0, "barrier_standard_error_eV": 0.27, "barrier_standard_error_is": "from the 0.27 eV by which such a contact's cells usually scatter", "chemical_potentials_against_the_elements_eV": {"Si": -0.36, "C": -0.36, "Zr": -0.52, "Ga": -0.78}, "cells": [{"contact_face": "(001)", "contact_strains_percent": [-6.1, -6.1], "area_angstrom2": 47.4, "formula": "C54Ga12Si58Zr22", "electron_barrier_eV": 0.61, "hole_barrier_eV": 1.61, "interface_energy_J_per_m2": 1.22, "k_mesh": [4, 4, 1], "largest_force_eV_per_angstrom": 0.082, "relaxation_settled": true, "thickest_mixed_layer_angstrom": 0.0, "contact_atoms": 34, "contact_atoms_over_3.6_angstrom_from_the_semiconductors": 18, "structure_from_the_learned_potential": {"lattice_angstrom": [[3.079, 6.157, 0.0], [-6.157, 3.079, 0.0], [0.172, -2.38, 38.804]], "species": ["Zr", "Ga", "Ga", "Zr", "Ga", "Ga", "Zr", "Zr", "Zr", "Zr", "Si", "Si", "Si", "Si", "Si", "Si", "Si", "C", "C", "C", "C", "C", "Si", "Si", "Si", "Si", "Si", "C", "C", "C", "C", "C", "Si", "Si", "Si", "Si", "Si", "C", "C", "C", "C", "C", "Si", "Si", "Si", "Si", "Si", "C", "C", "C", "C", "C", "Si", "Si", "Si", "Si", "Si", "C", "C", "C", "C", "C", "Si", "Si", "Si", "Si", "Si", "C", "C", "C", "C", "C", "Si", "Si", "Si", "Si", "Si", "C", "C", "C", "C", "C", "Si", "Si", "Si", "Si", "Si", "C", "C", "C", "C", "C", "Si", "Si", "Si", "Si", "Si", "C", "C", "C", "C", "C", "Si", "Si", "Si", "Si", "Si", "C", "C", "C", "C", "C", "Si", "Si", "Si", "Si", "Si", "C", "C", "C", "C", "Si", "Zr", "Zr", "Zr", "Zr", "Zr", "Ga", "Ga", "Ga", "Zr", "Ga", "Zr", "Zr", "Zr", "Zr", "Ga", "Ga", "Ga", "Ga", "Zr", "Zr", "Zr", "Zr", "Zr", "Zr"], "cartesian_positions_angstrom": [[-1.576, 6.256, -15.033], [1.117, 5.878, -14.827], [-1.935, 3.566, -14.808], [-0.031, 1.631, -14.815], [-4.275, 2.781, -14.801], [-4.263, 6.624, -14.808], [-2.604, 1.601, -12.837], [-3.105, 8.284, -12.836], [-3.588, 4.71, -12.83], [-0.05, 4.254, -12.823], [-1.593, 6.276, -12.317], [-0.028, 1.655, -12.002], [1.427, 4.613, -10.455], [-1.581, 4.586, -10.433], [-1.296, 7.732, -10.397], [-4.475, 4.637, -10.296], [-1.7, 1.539, -10.267], [-1.528, 6.16, -9.304], [1.525, 6.12, -9.262], [1.542, 3.116, -9.261], [-4.606, 3.084, -9.252], [-1.557, 3.087, -9.227], [-3.065, 6.187, -8.195], [-3.085, 9.223, -8.192], [0.002, 3.09, -8.176], [-0.01, 6.137, -8.174], [-3.079, 3.088, -8.136], [-0.001, 1.536, -7.101], [-3.074, 7.703, -7.083], [-3.079, 4.643, -7.082], [-0.004, 7.687, -7.078], [-0.003, 4.616, -7.071], [-4.621, 4.625, -5.997], [-1.537, 1.536, -5.996], [1.541, 4.619, -5.991], [-1.54, 7.698, -5.987], [-1.541, 4.622, -5.986], [-4.618, 3.084, -4.902], [1.538, 3.08, -4.9], [1.541, 6.157, -4.901], [-1.54, 3.077, -4.902], [-1.54, 6.16, -4.896], [0.0, 6.157, -3.81], [-3.079, 3.079, -3.81], [-3.079, 6.157, -3.81], [0.0, 0.0, -3.81], [0.0, 3.079, -3.81], [-3.079, 1.539, -2.721], [-3.079, 4.618, -2.721], [-3.079, 7.696, -2.721], [0.0, 1.539, -2.721], [0.0, 4.618, -2.721], [1.539, 4.618, -1.633], [-1.539, 1.539, -1.633], [-1.539, 4.618, -1.633], [-1.539, 7.696, -1.633], [-4.618, 4.618, -1.633], [1.539, 6.157, -0.544], [-1.539, 3.079, -0.544], [-1.539, 6.157, -0.544], [-4.618, 3.079, -0.544], [1.539, 3.079, -0.544], [-3.079, 6.157, 0.544], [0.0, 0.0, 0.544], [0.0, 3.079, 0.544], [0.0, 6.157, 0.544], [-3.079, 3.079, 0.544], [-3.079, 7.696, 1.633], [0.0, 1.539, 1.633], [0.0, 4.618, 1.633], [-3.079, 1.539, 1.633], [-3.079, 4.618, 1.633], [-1.539, 4.618, 2.721], [-1.539, 7.696, 2.721], [-4.618, 4.618, 2.721], [1.539, 4.618, 2.721], [-1.539, 1.539, 2.721], [-1.539, 6.157, 3.81], [-4.618, 3.079, 3.81], [1.539, 3.079, 3.81], [1.539, 6.157, 3.81], [-1.539, 3.079, 3.81], [0.002, 3.073, 4.899], [0.002, 6.153, 4.898], [-3.08, 3.077, 4.898], [-3.078, 6.158, 4.9], [-0.0, -0.002, 4.903], [-3.082, 4.619, 5.984], [0.005, 4.611, 5.986], [-0.003, 7.694, 5.986], [0.0, 1.535, 5.995], [-3.078, 7.695, 5.998], [-1.538, 4.614, 7.063], [-1.546, 1.533, 7.076], [-4.614, 4.616, 7.086], [-1.533, 7.702, 7.085], [1.538, 4.6, 7.09], [-1.546, 3.084, 8.148], [-1.541, 6.149, 8.149], [1.534, 6.146, 8.166], [-4.591, 3.091, 8.188], [1.528, 3.059, 8.201], [0.003, 0.003, 9.239], [-0.016, 6.137, 9.247], [-3.053, 6.133, 9.259], [-0.055, 3.058, 9.275], [-3.029, 3.106, 9.289], [-3.045, 7.69, 10.293], [-3.051, 1.547, 10.308], [-0.05, 1.522, 10.36], [-0.052, 4.59, 10.349], [-3.019, 4.644, 10.442], [1.562, 4.584, 11.317], [-1.512, 7.786, 11.365], [-4.638, 4.726, 11.41], [-1.605, 1.155, 11.496], [-1.467, 4.773, 11.681], [-4.751, 3.202, 12.414], [1.471, 3.178, 12.528], [-1.197, 6.448, 12.558], [-1.518, 3.902, 13.456], [-2.923, 8.663, 13.57], [0.522, 5.261, 13.748], [-0.023, 2.063, 13.803], [-3.309, 2.3, 13.899], [-2.865, 5.923, 13.954], [-1.428, 3.899, 15.897], [-4.145, 4.24, 15.946], [-1.751, 1.164, 15.975], [1.249, 3.514, 16.011], [-2.942, 8.452, 16.142], [-0.991, 6.568, 16.053], [0.034, 1.817, 17.959], [-2.864, 5.903, 17.951], [0.65, 5.322, 18.003], [-3.436, 2.447, 17.952], [1.287, 3.47, 19.985], [-1.786, 1.184, 19.975], [-1.009, 6.57, 19.974], [-4.105, 4.253, 19.976], [-1.409, 3.879, 20.042], [-2.945, 8.474, 19.926], [0.07, 1.741, 21.996], [-2.873, 5.993, 22.002], [0.726, 5.352, 21.993], [-3.524, 2.394, 21.999]]}, "structure_relaxed_in_r2scan": {"lattice_angstrom": [[3.079, 6.157, 0.0], [-6.157, 3.079, 0.0], [0.192, -2.421, 38.691]], "species": ["Zr", "Ga", "Ga", "Zr", "Ga", "Ga", "Zr", "Zr", "Zr", "Zr", "Si", "Si", "Si", "Si", "Si", "Si", "Si", "C", "C", "C", "C", "C", "Si", "Si", "Si", "Si", "Si", "C", "C", "C", "C", "C", "Si", "Si", "Si", "Si", "Si", "C", "C", "C", "C", "C", "Si", "Si", "Si", "Si", "Si", "C", "C", "C", "C", "C", "Si", "Si", "Si", "Si", "Si", "C", "C", "C", "C", "C", "Si", "Si", "Si", "Si", "Si", "C", "C", "C", "C", "C", "Si", "Si", "Si", "Si", "Si", "C", "C", "C", "C", "C", "Si", "Si", "Si", "Si", "Si", "C", "C", "C", "C", "C", "Si", "Si", "Si", "Si", "Si", "C", "C", "C", "C", "C", "Si", "Si", "Si", "Si", "Si", "C", "C", "C", "C", "C", "Si", "Si", "Si", "Si", "Si", "C", "C", "C", "C", "Si", "Zr", "Zr", "Zr", "Zr", "Zr", "Ga", "Ga", "Ga", "Zr", "Ga", "Zr", "Zr", "Zr", "Zr", "Ga", "Ga", "Ga", "Ga", "Zr", "Zr", "Zr", "Zr", "Zr", "Zr"], "cartesian_positions_angstrom": [[-1.61, 6.31, -15.026], [1.079, 5.904, -14.832], [-1.975, 3.615, -14.8], [-0.054, 1.668, -14.823], [-4.282, 2.835, -14.804], [-4.295, 6.688, -14.795], [-2.607, 1.614, -12.848], [-3.14, 8.357, -12.833], [-3.63, 4.759, -12.816], [-0.088, 4.306, -12.806], [-1.627, 6.332, -12.345], [-0.051, 1.723, -12.034], [1.303, 4.592, -10.438], [-1.484, 4.597, -10.399], [-1.218, 7.71, -10.395], [-4.493, 4.635, -10.3], [-1.682, 1.541, -10.263], [-1.509, 6.165, -9.282], [1.525, 6.115, -9.264], [1.535, 3.104, -9.251], [-4.608, 3.067, -9.268], [-1.55, 3.088, -9.216], [-3.064, 6.187, -8.196], [-3.084, 9.207, -8.194], [0.003, 3.077, -8.155], [0.0, 6.136, -8.15], [-3.077, 3.087, -8.137], [0.0, 1.522, -7.094], [-3.073, 7.697, -7.078], [-3.078, 4.639, -7.085], [-0.002, 7.69, -7.07], [0.001, 4.611, -7.06], [-4.619, 4.62, -5.996], [-1.536, 1.532, -5.991], [1.544, 4.616, -5.986], [-1.54, 7.695, -5.985], [-1.542, 4.62, -5.985], [-4.616, 3.081, -4.9], [1.539, 3.077, -4.899], [1.541, 6.155, -4.896], [-1.539, 3.076, -4.901], [-1.541, 6.157, -4.894], [0.0, 6.157, -3.81], [-3.079, 3.079, -3.81], [-3.079, 6.157, -3.81], [0.0, 0.0, -3.81], [0.0, 3.079, -3.81], [-3.079, 1.539, -2.721], [-3.079, 4.618, -2.721], [-3.079, 7.696, -2.721], [0.0, 1.539, -2.721], [0.0, 4.618, -2.721], [1.539, 4.618, -1.633], [-1.539, 1.539, -1.633], [-1.539, 4.618, -1.633], [-1.539, 7.696, -1.633], [-4.618, 4.618, -1.633], [1.539, 6.157, -0.544], [-1.539, 3.079, -0.544], [-1.539, 6.157, -0.544], [-4.618, 3.079, -0.544], [1.539, 3.079, -0.544], [-3.079, 6.157, 0.544], [0.0, 0.0, 0.544], [0.0, 3.079, 0.544], [0.0, 6.157, 0.544], [-3.079, 3.079, 0.544], [-3.079, 7.696, 1.633], [0.0, 1.539, 1.633], [0.0, 4.618, 1.633], [-3.079, 1.539, 1.633], [-3.079, 4.618, 1.633], [-1.539, 4.618, 2.721], [-1.539, 7.696, 2.721], [-4.618, 4.618, 2.721], [1.539, 4.618, 2.721], [-1.539, 1.539, 2.721], [-1.539, 6.157, 3.81], [-4.618, 3.079, 3.81], [1.539, 3.079, 3.81], [1.539, 6.157, 3.81], [-1.539, 3.079, 3.81], [0.001, 3.075, 4.9], [0.001, 6.155, 4.899], [-3.08, 3.079, 4.899], [-3.078, 6.159, 4.901], [-0.001, -0.001, 4.904], [-3.082, 4.621, 5.986], [0.005, 4.613, 5.988], [-0.002, 7.695, 5.988], [-0.001, 1.536, 5.996], [-3.078, 7.696, 6.0], [-1.538, 4.618, 7.065], [-1.548, 1.537, 7.08], [-4.616, 4.617, 7.087], [-1.533, 7.703, 7.086], [1.537, 4.605, 7.092], [-1.546, 3.089, 8.15], [-1.541, 6.153, 8.154], [1.533, 6.149, 8.172], [-4.591, 3.09, 8.188], [1.528, 3.06, 8.2], [0.008, 0.006, 9.239], [-0.02, 6.142, 9.251], [-3.058, 6.138, 9.262], [-0.054, 3.065, 9.272], [-3.031, 3.108, 9.292], [-3.05, 7.69, 10.293], [-3.054, 1.55, 10.32], [-0.042, 1.524, 10.359], [-0.049, 4.596, 10.349], [-3.022, 4.647, 10.442], [1.559, 4.61, 11.322], [-1.517, 7.789, 11.368], [-4.636, 4.729, 11.417], [-1.601, 1.184, 11.509], [-1.473, 4.78, 11.668], [-4.765, 3.194, 12.41], [1.471, 3.196, 12.534], [-1.188, 6.432, 12.556], [-1.529, 3.927, 13.458], [-2.914, 8.65, 13.586], [0.506, 5.288, 13.752], [0.017, 2.06, 13.81], [-3.284, 2.361, 13.87], [-2.848, 5.945, 13.978], [-1.435, 3.881, 15.866], [-4.155, 4.27, 15.923], [-1.774, 1.159, 15.956], [1.24, 3.509, 16.003], [-2.941, 8.464, 16.138], [-0.975, 6.569, 16.044], [0.023, 1.79, 17.939], [-2.851, 5.935, 17.93], [0.671, 5.317, 17.99], [-3.464, 2.454, 17.939], [1.285, 3.469, 19.924], [-1.81, 1.187, 19.908], [-1.003, 6.57, 19.913], [-4.104, 4.284, 19.904], [-1.412, 3.879, 20.004], [-2.936, 8.487, 19.862], [0.043, 1.745, 21.874], [-2.858, 5.99, 21.886], [0.728, 5.334, 21.872], [-3.54, 2.442, 21.88]]}}], "notes_on_the_results": {"notes": ["the search could add or remove atoms at the chemical potentials given, as if from a reservoir, and the interface energy includes what that gained; had the two crystals been their only source, with pure elements left over, the same cells would give 1.81 J/m², or less if those elements reacted in turn"]}, "run_times": ["structure search with the learned potential PET-MAD (146 atoms): 536 s on 16 vCPUs (AMD EPYC).", "r²SCAN relaxation in our DFT code (146 atoms): 157 s on 16 vCPUs (AMD EPYC).", "r²SCAN single point in our DFT code (146 atoms): 790 s on 16 vCPUs (AMD EPYC)."]}